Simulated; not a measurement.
{"formula": "Hf2Mn2Si2C", "space_group": "C2/m", "property": "plasma frequency and Fermi velocity", "method": {"name": "r²SCAN", "program": "The DFT code and BoltzTraP2 26.3.1", "known_error": "In our tests on 28 metals, its plasma frequencies missed the measured ones by 13% in the median and were mostly too high, most of all in the magnets Fe and FeSn, at 1.7 and 2.6 times the measured."}, "notes": ["BoltzTraP2 interpolated the bands from 2350 irreducible k-points. The sums over the Fermi surface are at 300 K, without spin–orbit coupling. The plasma frequency is Drude's, unscreened. All electrons are taken to have one mean free path λ, which isn't calculated. Correlations that make electrons heavier are left out.", "These are the figures of the magnetic order that is given, and can change much with that order.", "The remaining notes are on the crystal's structure and ground state.", "r²SCAN can give a metal moments that are too large, or that the real one lacks, and can choose the wrong order."], "values": {"plasma_frequency_eV": 2.4, "rms_fermi_velocity_1e5_m_per_s": 2.66, "resistivity_times_mean_free_path_1e-16_ohm_m2": 25.0, "lowest_plasma_frequency_eV": 2.0, "highest_plasma_frequency_eV": 2.61, "resistivity_times_mean_free_path_along_best_axis_1e-16_ohm_m2": 22.7, "resistivity_times_mean_free_path_along_worst_axis_1e-16_ohm_m2": 30.8}, "structure": {"cell": {"a": 10.159, "b": 3.589, "c": 6.458, "beta": 125.12}, "sites": [["Hf", "4i", 0.4353, 0, 0.7109], ["Mn", "4i", 0.2075, 0, 0.0942], ["Si", "4i", 0.1406, 0, 0.6686], ["C", "2a", 0, 0, 0]], "relaxed_in": "r²SCAN", "starting_structure": "a calculated one from the Alexandria database"}, "ground_state": {"method": "r²SCAN", "program": "dft", "energy_above_hull_meV_per_atom": 118, "magnetic_order": "antiferromagnetic"}, "notes_on_the_results": {"notes": ["The plasma frequency is 2.61 eV along b, 2.54 at 21° from [101] and 2.00 at 8° from [10−1], with a root mean square of 2.40. On their own k-mesh, these sums have 0.43 states per eV and atom at the Fermi level.", "The resistivity times λ is 22.7 × 10⁻¹⁶ Ω m² along b, 22.9 at 19° from the normal to the bc plane and 30.8 at 19° from c, with a harmonic mean of 25.0."]}, "run_times": {"this_property": ["r²SCAN single point with band energies, 11 runs (14 atoms, 540 k-points, spin-polarised): from 46 s (bands at 307 k-points) to 2.4 min (bands at 422 k-points) on 16 vCPUs, summing to 13 min.", "BoltzTraP2, band interpolation and Boltzmann transport, 4 runs (14 atoms, 14 bands): from 5 s (124 irreducible k-points) to 26 s (2,350 irreducible k-points) on 4 vCPUs (Intel Xeon), summing to 43 s.", "Together these used 3.6 vCPU-hours."]}}